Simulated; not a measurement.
{"formula": "K3VO4", "space_group": "I-42m", "property": "effective masses", "method": {"name": "r²SCAN without spin–orbit coupling or phonons, as the bare bands' conductivity masses, averaged over each edge's carriers at 300 K", "program": "The DFT code and BoltzTraP2 26.3.1", "known_error": "We have no test on bands as narrow as its holes', whose masses depend strongly on the functional, and whose real carriers often hop as small polarons, while in our tests the electrons' masses of 12 semiconductors were 8% off HSE06's."}, "notes": ["A carrier's mass is the harmonic mean over directions.", "The distance to the next band is the least at one k-point, among the states within 0.1 eV of the edge.", "Coordinates of k are in the reciprocal axes of the conventional cell.", "The remaining notes are on the crystal's structure and ground state.", "In a chromate or an alkali metal's vanadate, the gap in r²SCAN can be too wide, as four were by 15 to 23% in our tests."], "caution": "Some of these results are doubtful; see the notes after them.", "values": {"electron_mass_mₑ": 1.6, "electron_masses_by_direction_mₑ": {"in the ab plane": 1.6, "along c": 1.7}, "electron_density_of_states_mass_mₑ": 2.1, "effective_density_of_conduction_states_at_300_K_per_cm3": 7.9e+19, "conduction_bottom_at": "Γ", "distance_to_the_next_conduction_band_eV": 0.11, "hole_mass_mₑ": 9.0, "hole_masses_by_direction_mₑ": {"in the ab plane": 16, "along c": 4.8}, "hole_density_of_states_mass_mₑ": 9.7, "effective_density_of_valence_states_at_300_K_per_cm3": 7.6e+20, "valence_top_at": "zone-boundary point k = (0, 0, 1)", "distance_to_the_next_valence_band_eV": 0.0}, "structure": {"cell": {"a": 5.596, "c": 10.262}, "sites": [["K", "2a", 0, 0, 0], ["K", "4d", 0, 0.5, 0.25], ["V", "2b", 0, 0, 0.5], ["O", "8i", 0.1787, 0.1787, 0.4045]], "relaxed_in": "r²SCAN", "starting_structure": "a calculated one from the Materials Project"}, "ground_state": {"method": "r²SCAN", "program": "dft", "energy_above_hull_meV_per_atom": 71, "magnetic_order": "none"}, "notes_on_the_results": {"notes": ["The conduction band comes within 0.02 eV of its bottom at the zone-boundary point k = (0, 0, 1) too.", "HSE06 puts a band edge in another valley, so the masses may differ from these.", "The remaining notes are on the crystal's structure and ground state.", "The crystal's relaxation moved far from the starting structure.", "The crystal lies 71 meV per atom above another structure of this formula, one built by analogy with a form of K₃PO₄, in space group Pnma.", "Another structure of this formula, one from the Materials Project in space group P2_13, lies 55 meV per atom below the crystal."]}, "run_times": {"this_property": ["r²SCAN single point with band energies, 3 runs (8 atoms, 75 k-points): from 9 s (bands at 60 k-points) to 19 s (bands at 100 k-points) on 4 vCPUs (AMD EPYC), summing to 38 s.", "r²SCAN single point with band energies, 2 runs (8 atoms, 75 k-points, bands at 320 k-points): 12 to 14 s each on 16 vCPUs (AMD EPYC).", "BoltzTraP2, band interpolation and Boltzmann transport (8 atoms, 6 bands, 174 irreducible k-points): 6 s on 4 vCPUs (Intel Xeon).", "Together these used 9.9 vCPU-minutes."]}}